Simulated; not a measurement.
{"formula": "BaF2", "space_group": "Fm-3m", "property": "point defect", "of": {"defect": "Na on Ba's site"}, "method": {"name": "r²SCAN supercell at one k-point, searched from several starting structures in PBEsol, relaxed in VASP, given its energies by single points in our DFT code, corrected for its size, and set against HSE06's band edges", "program": "VASP 6.6.1 for the supercells' structures, with our DFT code for their energies, our DFT code for the band edges and the permittivity, and pydefect 0.10.1 for the correction", "known_error": "Twenty-four acceptors' levels were 0.26 eV from measured ones on average, and mostly too deep, and localised holes were up to 0.8 eV too deep; formation energies were 0.5 eV off for Schottky and Frenkel pairs, nearly all in halides, and a like calculation of neutral oxygen vacancies was 0.8 eV off. All those tests but the oxygen vacancies' had VASP's energies for the supercells, and not our DFT code's. The cells weren't relaxed again in our DFT code, which would usually change the energies only slightly. A capture's relaxation and emission peak are more sensitive to that."}, "notes": ["Charges from +1 to −1 were calculated, in a supercell of 48 atoms whose images lie 10.7 Å apart. There, at one mean-value k-point, away from Γ, VASP relaxed eleven defect structures with PBEsol, and then, with r²SCAN, the best at each charge that the defect held. A relaxation stops, often at its first step in the second functional, once it is predicted to gain under 4 meV more in the first or 8 meV in the second, and that gain is counted. One that runs out of steps may have up to 50 meV left. The size correction (after Kumagai and Oba) uses a static permittivity of 7.7.", "The remaining notes are on the crystal's structure and ground state.", "The gap of a halide in r²SCAN is typically 25 to 35% too narrow, by our tests."], "caution": "Some of these results are doubtful; see the notes after them.", "values": {"host_band_gap_eV": 8.77, "stable_charges": [0, -1], "further_charges_may_be_stable": true, "transition_levels": [{"charges": "0/-1", "above_valence_band_eV": 2.79, "below_conduction_band_eV": 5.98, "kind": "hole localised at the defect"}], "formation_energy_with_fermi_level_at_valence_band_top_eV": {"0": 0.99, "-1": 3.78}, "formation_energy_with_fermi_level_in_mid_gap_eV": -0.6, "growth_for_these_energies": {"favours_the_defect": "most", "chemical_potentials_from_elements_at_0_K_eV": {"Na": -4.81, "Ba": -10.37}, "in_equilibrium_with": ["F₂ gas at 1000 K and 1 bar", "solid NaF from the Materials Project"]}, "unpaired_electrons": {"0": 1, "-1": 0}, "capture_of_a_carrier": {"charge_before": 0, "captures": "electron", "zero_phonon_line_eV": 5.98, "relaxation_energy_eV": 2.8, "mean_phonon_energy_meV": 45, "huang_rhys_factor": 61.7, "classical_barrier_to_nonradiative_capture_eV": 0.9, "emission_peak_if_radiative_eV": 3.17, "emission_width_at_300_K_eV": 1.0}}, "structure": {"cell": {"a": 6.194}, "sites": [["Ba", "4a", 0, 0, 0], ["F", "8c", 0.25, 0.25, 0.25]], "relaxed_in": "r²SCAN", "starting_structure": "a measured one from the Crystallography Open Database"}, "ground_state": {"method": "r²SCAN", "program": "our DFT code", "energy_above_hull_meV_per_atom": 0, "magnetic_order": "none"}, "notes_on_the_results": {"notes": ["Aligned by the mean electrostatic potential, HSE06's valence-band top lies 1.02 eV below r²SCAN's, and its conduction-band bottom 0.39 eV above r²SCAN's, whose gap is 7.35 eV with the supercell's settings. Unless it is said below, a deep level stays put while those edges move, so its depth changes by that edge's shift.", "The formation energies and levels are from single points in our DFT code with r²SCAN, at the same k-point, on the structures that VASP relaxed: the perfect cell's and the defect's at charges of +1, 0 and −1, and also as the trapped hole distorts it. The elements' energies are our DFT code's too, as the chemical potentials are. The structures, the spins, the orbitals that decide which states count and the relaxation that follows a capture are VASP's. So are r²SCAN's own gap and band edges above, and the energy by which the perfect crystal traps a carrier, which therefore compares only roughly with the energies here.", "At the level (0/−1) the hole is localised on a pair of F that were 3.02 Å apart. Its energy is taken from the orbital that it empties, in the distorted cell with that orbital filled, since r²SCAN would spread it out, and moves with the valence-band top from r²SCAN to HSE06. It isn't known whether the defect can turn positive, since no starting structure put a second hole into the first one's distortion.", "At a charge of −1, it has 4 F at 2.37 Å, where Ba had 8 F at 2.68 Å (of which 4 F are now 3.13 Å away), and lies 0.5 Å off the site. At a charge of 0 the defect has the localised hole. It is shared by two F, which close from 3.02 to 2.03 Å and hold 49% of its orbital each.", "At a charge of 0 the defect can capture an electron from the conduction-band bottom, which frees 5.98 eV. The atoms then move, by 5.3 amu^½ Å in mass-weighted distance, and give 2.80 eV to phonons, so the emission peaks at 3.17 eV. Of that relaxation, 0.64 eV is the correction for the cell's size, mostly for the ions' polarisation beyond it. The motion and its forces are only those within the cell. By the forces that set off that motion, the phonons' mean energy is 45 meV, and so the Huang–Rhys factor is 62. That makes the band 0.84 eV wide at half its height in the cold, and 1.00 eV at 300 K. The two states' parabolas cross 0.90 eV up, which is the classical barrier to capture without light. Any error in HSE06's gap passes into these energies. Stiff modes rule the phonons' mean energy, so the Huang–Rhys factor is a lower bound. In our tests in GaN, this method's emission peaks were 0.15 to 0.9 eV too low.", "By this method a hole also traps itself in the perfect crystal, by 1.61 eV, so no more than the rest of its depth binds it to the defect.", "F₂ is taken as no richer than at 1000 K and 1 bar, and all else is at 0 K. With the Fermi level less than 4.98 eV below the conduction-band bottom its energy is below zero, so it would form until it had pushed the Fermi level back.", "Only the nearest neighbours are listed, so longer bonds may be left out. HSE06 often makes so wide a gap too narrow, by a few tenths of an eV or, in the widest, by over 2 eV, so levels may lie further from one edge or both than is given, and one just inside the true gap may be missed. The edges' error also passes into the formation energies of charged states, and of those with a shallow or localised carrier."]}, "run_times": {"this_property": ["Our DFT code, r²SCAN single point, 6 runs: from 4 s (3 atoms, 6×6×6 k-mesh) to 1.9 min (48 atoms, 1 k-point, spin-polarised, charged cell) on 4 vCPUs, summing to 5.1 min.", "Our DFT code, HSE06 single point with band energies (3 atoms, 5×5×5 k-mesh, bands at 2 k-points): 8 s on 16 vCPUs (AMD EPYC).", "Our DFT code, r²SCAN single point with band energies, 2 runs (3 atoms, 7×7×7 k-mesh): 4 s (bands at 4 k-points) and 6 s (bands at 26 k-points) on 4 vCPUs.", "Our DFT code, r²SCAN DFPT Γ-point phonons, permittivity and Born charges with their ground state (3 atoms, 6×6×6 k-mesh, further k-points of its own for the field's response): 9 s on 4 vCPUs (AMD EPYC).", "pydefect, finite-size charge corrections, 22 runs: 2 to 3 s each on 4 vCPUs, summing to 53 s.", "Its runs, timed or not, include those on the perfect crystal, and any on an element, but not those behind its hull of competing phases."]}}